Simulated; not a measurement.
{"formula": "TiO2", "space_group": "I4_1/amd", "property": "point defect", "of": {"defect": "interstitial Ti"}, "method": {"name": "r²SCAN supercell at one k-point, searched from several starting structures in PBEsol, relaxed in VASP, given its energies by single points in our DFT code, corrected for its size, and set against HSE06's band edges, with VASP's changes of energy in a larger supercell of 144 atoms", "program": "VASP 6.6.1 for the supercells' structures, with our DFT code for their energies, our DFT code for the band edges and the permittivity, and pydefect 0.10.1 for the correction", "known_error": "This sort of defect wasn't checked systematically, but donors' levels deeper than 0.1 eV were 0.4 eV from measured ones on average, and anion vacancies' 0.6 eV; formation energies were 0.5 eV off for Schottky and Frenkel pairs, nearly all in halides, and a like calculation of neutral oxygen vacancies was 0.8 eV off; those tests had no larger supercell. All those tests but the oxygen vacancies' had VASP's energies for the supercells, and not our DFT code's. The cells weren't relaxed again in our DFT code, which would usually change the energies only slightly. A capture's relaxation and emission peak are more sensitive to that."}, "notes": ["Charges from +4 to +2 were calculated, in a supercell of 72 atoms whose images lie 9.6 Å apart. There, at one mean-value k-point, away from Γ, VASP relaxed eight defect structures with PBEsol, and then, with r²SCAN, the best at each charge that the defect held. A relaxation stops, often at its first step in the second functional, once it is predicted to gain under 4 meV more in the first or 8 meV in the second, and that gain is counted. One that runs out of steps may have up to 50 meV left. The size correction (after Kumagai and Oba) uses a static permittivity of 27 to 57 by axis.", "Where Ti has a partly filled d or f shell, its levels are less sure, since r²SCAN misplaces such a shell.", "Only the nearest neighbours are listed, so longer bonds may be left out. In such a compound of Ti, HSE06's gap may be too wide as well as too narrow, and the levels' depths err with it. The edges' error also passes into the formation energies of charged states, and of those with a shallow or localised carrier.", "The remaining notes are on the crystal's structure and ground state.", "The gap in r²SCAN is typically 20 to 30% too narrow, by our tests."], "caution": "Some of these results are doubtful; see the notes after them.", "values": {"host_band_gap_eV": 3.64, "stable_charges": [4, 3, 2], "further_charges_may_be_stable": true, "transition_levels": [{"charges": "+4/+3", "above_valence_band_eV": 3.36, "below_conduction_band_eV": 0.28, "kind": "electron localised at the defect"}, {"charges": "+3/+2", "above_valence_band_eV": null, "below_conduction_band_eV": null}], "formation_energy_with_fermi_level_at_valence_band_top_eV": {"+4": -13.15, "+3": -9.8, "+2": null}, "formation_energy_with_fermi_level_in_mid_gap_eV": -5.88, "growth_for_these_energies": {"favours_the_defect": "most", "chemical_potentials_from_elements_at_0_K_eV": {"Ti": -1.98}, "in_equilibrium_with": ["solid Ti₅O₉"]}, "opposite_growth": {"chemical_potentials_from_elements_at_0_K_eV": {"Ti": -7.78}, "in_equilibrium_with": ["O₂ gas at 1000 K and 1 bar"], "adds_to_formation_energy_eV": 5.8}, "unpaired_electrons": {"+4": 0, "+3": 1}}, "structure": {"origin_choice": 2, "cell": {"a": 3.778, "c": 9.583}, "sites": [["Ti", "4a", 0, 0.75, 0.125], ["O", "8e", 0, 0.25, 0.0823]], "relaxed_in": "r²SCAN", "starting_structure": "a measured one from the Crystallography Open Database"}, "ground_state": {"method": "r²SCAN", "program": "our DFT code", "energy_above_hull_meV_per_atom": 0, "magnetic_order": "none"}, "notes_on_the_results": {"notes": ["Aligned by the mean electrostatic potential, HSE06's valence-band top lies 0.63 eV below r²SCAN's, and its conduction-band bottom 0.49 eV above r²SCAN's, whose gap is 2.51 eV with the supercell's settings. Unless it is said below, a deep level stays put while those edges move, so its depth changes by that edge's shift.", "The formation energies and levels are from single points in our DFT code with r²SCAN, at the same k-point, on the structures that VASP relaxed: the perfect cell's and the defect's at charges of +4, +3 and +2, and also as the trapped electron distorts it. The elements' energies are our DFT code's too, as the chemical potentials are. The structures, the spins, the orbitals that decide which states count, the band masses, the changes in the larger supercell and the relaxation that follows a capture are VASP's. So are r²SCAN's own gap and band edges above, and the energy by which the perfect crystal traps a carrier, which therefore compares only roughly with the energies here.", "With r²SCAN, VASP also relaxed the states that are stable or nearly so in a larger supercell, of 144 atoms whose images lie 12.2 Å apart, and corrected them likewise. That changed their energies by +0.11 eV at +4, +0.08 eV at +3, +0.04 eV at +3 with the electron trapped and 0.00 eV at +2. The results include those changes, while the structures, the relaxation that follows a capture and any other state's energy are the first cell's. Counting from the valence-band top, the first cell alone gave (+4/+3) at 3.43 eV; (+3/+2) not settled; (+2/+1) not settled; (+1/0) not settled. A still larger cell might move the formation energy by up to as much again, either way.", "At the level (+4/+3) the electron is localised on a pair of Ti that were 2.87 Å apart. Its energy is taken from the orbital that it fills, in the distorted cell with that orbital empty, since r²SCAN would spread it out, and moves with the conduction-band bottom from r²SCAN to HSE06. The level (+3/+2) isn't given: a further electron may well be held like the one before it, but this method can't show how deeply. It isn't known whether the defect can turn negative.", "At a charge of +4, it has 5 O at 1.84 to 1.92 Å. At a charge of +3 the defect has the localised electron. It is shared by two Ti, which close from 2.87 to 2.72 Å and hold 42% and 24% of its orbital.", "At a charge of +2 it or the atoms near it can rearrange, but the best such structure that was found misses being stable by 0.20 eV where it comes nearest: it has 5 O at 1.95 to 2.05 Å.", "From its element at 0 K, whatever else that would form, it costs 1.98 eV less.", "No figures are given for its capture of a hole at a charge of +3, since the larger supercell changed the energies of the two charges, but the atoms' relaxation between them was calculated only in the smaller one.", "These further numbers aren't settled. By r²SCAN's own states, at +4, +3 and +2, without the trapped one, (+3/+2) lies 0.12 eV inside the conduction band.", "Whether a charge more negative than +2 is stable isn't known, since that turns on an energy that this method can't give.", "These numbers aren't settled, and are only for information. With the Fermi level at the valence-band top, the formation energy came out at −6.20 eV or less at a charge of +2, −2.58 eV or less at +1 and 1.05 eV or less at 0. A bound isn't a run's energy, but that of the next charge with a weakly bound carrier added.", "O₂ is taken as no richer than at 1000 K and 1 bar, and all else is at 0 K. With the Fermi level less than 3.29 eV above the valence-band top its energy is below zero, so it would form until it had pushed the Fermi level back."]}, "run_times": {"this_property": ["Our DFT code, r²SCAN single point, 6 runs: from 3 s (6 atoms, 147 k-points) to 51 s (73 atoms, 1 k-point, spin-polarised, charged cell) on 4 vCPUs, summing to 2.5 min.", "Our DFT code, HSE06 single point with band energies (6 atoms, 147 k-points, bands at 5 k-points): 23 s on 16 vCPUs (AMD EPYC).", "Our DFT code, r²SCAN single point with band energies, 2 runs (6 atoms, 243 k-points): 7 s (bands at 4 k-points) and 7 s (bands at 22 k-points) on 4 vCPUs.", "Our DFT code, r²SCAN DFPT Γ-point phonons, permittivity and Born charges with their ground state (6 atoms, 200 k-points, further k-points of its own for the field's response): 23 s on 4 vCPUs (Intel Xeon).", "pydefect, finite-size charge corrections, 24 runs: 2 to 8 s each on 4 vCPUs, summing to 70 s.", "Its runs, timed or not, include those on the perfect crystal, and any on an element, but not those behind its hull of competing phases."]}}